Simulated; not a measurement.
{"formula": "CuAuBi", "space_group": "P-3m1", "property": "Bader charges", "method": {"name": "r²SCAN+rVV10, with Bader's analysis of the density", "program": "our DFT code", "known_error": "In our tests on over 100 crystals, our DFT code's and VASP's mean charges of an element differed by 0.01 e in the median, and by about 0.3 e at most, in perchlorates, where our DFT code's match a calculation with all the electrons."}, "notes": ["A Bader charge is not an oxidation state: in a salt it's usually smaller, and in an alloy it also counts how the atoms share the space.", "Our own script averages the atoms' charges, and gives any maximum of the density on a bond between two like atoms of a non-metal or metalloid to those atoms.", "Electrons between the atoms, as in an electride, count as an atom's unless the density has a maximum there.", "The values leave out spin–orbit coupling."], "values": {"mean_charges_e": {"Cu": 0.2, "Au": -0.59, "Bi": 0.4}, "mean_basin_volumes_Å3": {"Cu": 11.8, "Au": 21.6, "Bi": 28.5}}, "structure": {"cell": {"a": 4.09, "c": 8.537}, "sites": [["Cu", "2d", "1/3", "2/3", 0.0161], ["Au", "2c", 0, 0, 0.1651], ["Bi", "2d", "1/3", "2/3", 0.6495]], "relaxed_in": "r²SCAN+rVV10", "starting_structure": "a calculated one from the Alexandria database"}, "ground_state": {"method": "r²SCAN+rVV10", "program": "our DFT code", "energy_above_hull_meV_per_atom": 84, "magnetic_order": "none"}, "run_times": {"this_property": ["Our DFT code, r²SCAN+rVV10 single point with Bader charges (6 atoms, 882 k-points): 22 s on 4 vCPUs (AMD EPYC)."]}}